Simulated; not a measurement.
{"formula": "WFeB", "space_group": "P-62m", "property": "relaxed structure and formation energy", "method": {"name": "r²SCAN", "program": "our DFT code", "known_error": "On magnetic metals in our tests, it missed measured formation enthalpies by 0.08 eV per atom and volumes by 2% on average. Its competing phases and elements may have used any of our builds. Put on one zero, their energies agreed within 0.13 meV per atom in nine of ten, but about one magnetic run in fifty ended in another state."}, "notes": ["A learned potential took the relaxation's first steps, and DFT finished it. No distortion of lower symmetry was looked for, except any that an order of spins or orbitals brings, so the crystal may be unstable against one.", "The values with spin–orbit coupling rest on a further run, with no atom moved and the spins started along c. All the others leave it out. In our tests on six compounds, our DFT code and VASP differed by 0.01 eV per atom on average in the coupling's effect on the formation energy.", "The hull is built from a list of measured and predicted phases of these elements, in the same method. Most of those were relaxed by a learned potential and then loosely by DFT, which in a few left the potential's cell as it was.", "In our tests the cohesive energies of 22 transition metals missed by 0.4 eV per atom on average, and a compound carries its elements' errors in proportion.", "The states at the Fermi level are averaged over about 0.1 eV.", "A label such as B1 counts that element's sites, in the structure's order.", "The formation energy is relative to bcc W, ferromagnetic bcc Fe and α-rhombohedral B.", "r²SCAN puts the magnetic metals Cr, Fe and Co too low in energy beside many of their compounds, so one that has been made can seem unstable, most of all where that element is among its competing phases. In our tests, the formation energies of CoSb, Co₂P, Zr₂Co, HfCo₂, FeGe, FeSi and Cr₃Si lay about 0.1 to 0.2 eV per atom above measured ones, but those of Pt's alloys with Cr or Fe (CrPt₃, FePt, FePt₃ and Fe₃Pt) lay about as far below.", "r²SCAN can give a metal moments that are too large, or that the real one lacks, and can choose the wrong order."], "caution": "Some of these results are doubtful; see the notes after them.", "structure": {"cell": {"a": 5.912, "c": 3.097}, "sites": [["W", "3f", 0.4088, 0, 0], ["Fe", "3g", 0.7509, 0, 0.5], ["B", "1a", 0, 0, 0], ["B", "2d", "1/3", "2/3", 0.5]], "relaxed_in": "r²SCAN", "before_relaxation": {"source": "a calculated one from the Open Quantum Materials Database", "space_group": "P-62m", "cell": {"a": 5.771, "c": 3.235}, "sites": [["W", "3f", 0.4139, 0, 0], ["Fe", "3g", 0.7603, 0, 0.5], ["B", "1a", 0, 0, 0], ["B", "2d", "1/3", "2/3", 0.5]]}}, "values": {"formation_energy_eV_per_atom": -0.286, "energy_above_hull_meV_per_atom": 29, "cohesive_energy_eV_per_atom": 6.56, "band_gap_eV": 0.0, "states_at_fermi_level_per_eV_per_atom": 0.36, "unenhanced_sommerfeld_coefficient_mJ_per_K2_per_mol_of_atoms": 0.85, "density_g_per_cm3": 13.31, "volume_Å3_per_atom": 10.42, "magnetic_order": "antiferromagnetic", "kind_of_order_is_decided_in_this_method": true, "net_moment_μB_per_formula_unit": 0.0, "formation_energy_with_spin_orbit_eV_per_atom": -0.272, "band_gap_with_spin_orbit_eV": 0.0, "states_at_fermi_level_with_spin_orbit_per_eV_per_atom": 0.35, "dimensions_of_bonding": 3, "is_polar": false, "nearest_neighbours_Å": {"Fe–B": 2.14, "W–B": 2.37}, "neighbours": {"W": "5 B (4 at 2.37 and 1 at 2.42 Å), 6 Fe (2 at 2.55 and 4 at 2.62 Å) and 6 W at 3.10 Å", "Fe": "4 B (2 at 2.14 and 2 at 2.26 Å), 6 W (2 at 2.55 and 4 at 2.62 Å) and 2 Fe at 2.55 Å [FeB₄ tetrahedron, angles 93 to 117°]", "B1": "6 Fe at 2.14 Å and 3 W at 2.42 Å [BFe₆W₃ tricapped trigonal prism]", "B2": "3 Fe at 2.26 Å and 6 W at 2.37 Å"}, "lowest_mixture_of_other_formulas": [{"formula": "W2FeB2", "space_group": "P4/mbm", "share_of_atoms": 0.833, "formation_energy_eV_per_atom": -0.378, "structure_is_from": "the Materials Project"}, {"formula": "Fe", "share_of_atoms": 0.167}], "energy_above_that_mixture_meV_per_atom": 29}, "notes_on_the_results": {"notes": ["Another structure of this formula, one from the Materials Project in space group Pnma, lies 15 meV per atom below the crystal. That structure has a formation energy of −0.301 eV per atom and 10.5 Å³ per atom, and is listed with 12 atoms in its primitive cell. On its own mesh of k-points, that structure's gap is zero in r²SCAN. The Materials Project or the COD lists a sample in that space group.", "A non-collinear magnetic order, of which none was calculated, is likely to be lower.", "In its magnetic order, a distortion shifts atoms by up to 0.01 Å, which is averaged out in the structure that is given."]}, "run_times": {"relaxation_and_ground_state": ["The learned potential PET-OMat, first guess at the structure, which DFT may not use (9 atoms): 8 s on 4 vCPUs (AMD EPYC).", "Our DFT code, r²SCAN single point, 10 runs (9 atoms): from 10 s (637 k-points, light settings) to 64 s (1,296 k-points, spin-polarised) on 4 vCPUs (Intel Xeon), summing to 4.7 min.", "Our DFT code, r²SCAN single point, 14 runs (spin-polarised): from 8 s (18 atoms, 294 k-points, light settings) to 34 s (18 atoms, 800 k-points) on 16 vCPUs (AMD EPYC), summing to 4.0 min.", "Our DFT code, r²SCAN relaxation, 4 runs (spin-polarised): from 10 s (9 atoms, 588 k-points, 7 steps) to 28 s (18 atoms, 200 k-points, 6 steps) on 16 vCPUs (AMD EPYC), summing to 70 s.", "Our DFT code, r²SCAN single point with band energies (18 atoms, 800 k-points, bands at 234 k-points, spin-polarised): 51 s on 16 vCPUs (AMD EPYC).", "Our DFT code, r²SCAN single point with density of states (18 atoms, 150 k-points, 1,200-point k-mesh for the density of states, spin-polarised): 37 s on 16 vCPUs (AMD EPYC).", "Our DFT code, r²SCAN+SOC single point with density of states (18 atoms, 150 k-points, 1,200-point k-mesh for the density of states): 1.7 min on 16 vCPUs (AMD EPYC).", "Together these used 2.5 vCPU-hours."]}}